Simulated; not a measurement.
{"formula": "Li2MoF6", "space_group": "P4_2/mnm", "property": "orbital make-up of the electronic states", "method": {"name": "r²SCAN+U (U = 2.7 eV on Mo), with Löwdin's projections of the states", "program": "our DFT code", "known_error": "In our tests on eleven compounds of Cr to Ni, VASP's U, which acts on other orbitals than our DFT code's, gave the d states 1 to 9 points more of the valence edge, in one made the lowest empty state another band's, and moved the d states' centre up by up to 0.4 eV and the anion's p down by up to 0.6 in the five where those were compared, while another choice of orbitals often changes a share by 10 to 60% of itself."}, "notes": ["Our DFT code projects the states on free atoms' orbitals, made orthogonal by Löwdin's method, and our own script averages over energy, so counts and shares are approximate.", "A shell's centre is the mean energy of the middle 80% of its filled states, over all its element's atoms, and its marks are the means around their 10% and 90% points. Its count includes its share of the bonds, so a formally empty shell has one too.", "What a shell has below the lowest energy that is counted, as in the 2s bands of N, O and F, is left out, so its count can be short.", "Energies are from the valence-band top, and states are counted down to −12 eV. A shell may have gaps between its marks, so its centre is a mean and needn't be a level. Weight in a distant band can pull a mark far out, and the centre too.", "The U lowers the filled states of the shell that it acts on and raises the empty ones, so these figures depend on its size.", "The shares of the highest filled and the lowest empty state are means over any states that are degenerate with them. Those within 0.3 eV can differ, since a flatter band nearby can outweigh that state.", "The rest of the states lies in shells that aren't named, such as most elements' outer s, or in no orbital, as between the atoms. Most metals' empty p shells aren't projected on, so their neighbours' counts and shares take in part of that weight.", "The remaining notes are on the crystal's structure and ground state.", "The gap in r²SCAN+U may be too narrow, but a U on Mo or W can also open a gap in a crystal that is really a metal.", "r²SCAN+U can choose the wrong magnetic order, or give one to a crystal that really has none."], "caution": "The crystal's structure or ground state is in some doubt; see the notes after the results.", "structure": {"cell": {"a": 4.644, "c": 9.221}, "sites": [["Li", "4e", 0, 0, 0.3356], ["Mo", "2a", 0, 0, 0], ["F", "4f", 0.2971, 0.2971, 0], ["F", "8j", 0.3051, 0.3051, 0.3367]], "relaxed_in": "r²SCAN+U (U = 2.7 eV on Mo)", "starting_structure": "a measured one from the Crystallography Open Database"}, "values": {"filled_shells": {"Mo 4d": {"electrons_per_atom": 3.4, "centre_eV": -3.86, "lower_mark_eV": -6.4, "upper_mark_eV": -0.1}, "F 2p": {"electrons_per_atom": 5.6, "centre_eV": -4.27, "lower_mark_eV": -6.0, "upper_mark_eV": -3.1}}, "shares_within_0.3_eV_of_the_valence_band_top_percent": {"Mo 4d": 59, "F 2p": 38, "the rest": 3}, "shares_within_0.3_eV_of_the_conduction_band_bottom_percent": {"Mo 4d": 75, "F 2p": 21, "the rest": 4}, "shares_of_the_highest_filled_state_percent": {"Mo 4d": 57, "F 2p": 39, "the rest": 4}, "shares_of_the_lowest_empty_state_percent": {"Mo 4d": 74, "F 2p": 20, "the rest": 6}, "other_spins_edge_below_the_valence_band_top_eV": 2.72, "other_spins_edge_above_the_conduction_band_bottom_eV": 1.16, "top_and_bottom_have_opposite_spins": false}, "ground_state": {"method": "r²SCAN+U", "program": "our DFT code", "energy_above_hull_meV_per_atom": 0, "magnetic_order": "ferromagnetic", "kind_of_order_is_decided_in_this_method": false}, "notes_on_the_results": {"notes": ["The remaining notes are on the crystal's structure and ground state.", "The magnetic order is undecided, since the lowest states are too close to rank with confidence.", "The gap depends on the order: in r²SCAN+U and on the same k-points, another state, with opposed spins and no net moment, has a gap that is 0.08 eV wider.", "The electrons with a U may settle in several states, and this is the lowest that a search found in this cell."]}, "run_times": {"this_property": ["Our DFT code, r²SCAN+U single point with density of states (18 atoms, 108 k-points, 864-point k-mesh for the density of states, spin-polarised): 21 s on 16 vCPUs (AMD EPYC)."]}}